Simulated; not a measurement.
{"formula": "TiTaGe2Sb2", "space_group": "P4mm", "property": "orbital make-up of the electronic states", "method": {"name": "r²SCAN, with Löwdin's projections of the states", "program": "our DFT code", "known_error": "In our tests on 61 crystals, our DFT code and VASP agreed within 0.05 eV on a centre and 1 point on a share nine times in ten, but another choice of orbitals often changes a share by 10 to 60% of itself, and typically moves a centre by 0.1 eV, or by 0.3 for an early metal's d and 0.7 for a metal's p."}, "notes": ["Our DFT code projects the states on free atoms' orbitals, made orthogonal by Löwdin's method, and our own script averages over energy, so counts and shares are approximate.", "A shell's centre is the mean energy of the middle 80% of its filled states, over all its element's atoms, and its marks are the means around their 10% and 90% points. Its count includes its share of the bonds, so a formally empty shell has one too.", "Energies are from the Fermi level, and states are counted down to −17 eV. A shell may have gaps between its marks, so its centre is a mean and needn't be a level. Weight in a distant band can pull a mark far out, and the centre too.", "Densities of states are of both spins, and are converged to about 5%, except beside narrow peaks and in dips. Those at the Fermi level are averaged over about 0.1 eV, so beside a steep edge they take in its tail.", "The rest of the states lies in shells that aren't named, such as most elements' outer s, or in no orbital, as between the atoms. Most metals' empty p shells aren't projected on, so their neighbours' counts and shares take in part of that weight.", "These states are calculated without spin–orbit coupling, which would split Sb 5p and Ta 5d."], "structure": {"cell": {"a": 3.712, "c": 8.223}, "sites": [["Ti", "1a", 0, 0, 0], ["Ta", "1b", 0.5, 0.5, 0.4923], ["Ge", "2c", 0.5, 0, 0.2449], ["Sb", "1a", 0, 0, 0.6365], ["Sb", "1b", 0.5, 0.5, 0.865]], "relaxed_in": "r²SCAN", "starting_structure": "a calculated one from the Open Quantum Materials Database"}, "values": {"filled_shells": {"Ti 3d": {"electrons_per_atom": 3.1, "centre_eV": -1.72, "lower_mark_eV": -5.6, "upper_mark_eV": -0.4}, "Ta 5d": {"electrons_per_atom": 4.2, "centre_eV": -2.63, "lower_mark_eV": -7.3, "upper_mark_eV": -0.7}, "Ge 4s": {"electrons_per_atom": 1.3, "centre_eV": -8.98, "lower_mark_eV": -12.2, "upper_mark_eV": -3.9}, "Ge 4p": {"electrons_per_atom": 2.8, "centre_eV": -3.92, "lower_mark_eV": null, "upper_mark_eV": -1.4}, "Sb 5s": {"electrons_per_atom": 1.6, "centre_eV": -9.61, "lower_mark_eV": -11.9, "upper_mark_eV": -5.2}, "Sb 5p": {"electrons_per_atom": 3.4, "centre_eV": -3.39, "lower_mark_eV": -7.1, "upper_mark_eV": -1.2}}, "states_at_the_fermi_level_per_eV_per_atom": 0.32, "mean_states_per_eV_per_atom_in_ranges_from_the_fermi_level": {"−1.5 to 0 eV": 0.51, "−0.3 to 0 eV": 0.34, "0 to 0.3 eV": 0.27, "0 to 1.5 eV": 0.32}, "shares_at_the_fermi_level_percent": {"Ti 3d": 40, "Ta 5d": 28, "Sb 5p": 15, "Ge 4p": 10, "Ge 4s": 1, "Sb 5s": 1, "the rest": 5}, "states_at_the_fermi_level_per_eV_per_atom_of_its_element": {"Ti 3d": 0.76, "Ta 5d": 0.53, "Ge 4s": 0.013, "Ge 4p": 0.094, "Sb 5s": 0.011, "Sb 5p": 0.14}}, "ground_state": {"method": "r²SCAN", "program": "our DFT code", "energy_above_hull_meV_per_atom": 4, "magnetic_order": "none"}, "notes_on_the_results": {"notes": ["Part of Ge 4p lies far down, among the s bands, which pull its lower mark down to −9.6 eV, so that isn't given as a value.", "Within 1.5 eV of the Fermi level the density of states, per eV and atom and averaged over about 0.1 eV, is highest (0.85) at −1.35 eV. Within 1.5 eV of the Fermi level it is lowest (0.22) at +0.90 eV."]}, "run_times": {"this_property": ["Our DFT code, r²SCAN single point with density of states (6 atoms, 500 k-points, 2,592-point k-mesh for the density of states): 71 s on 4 vCPUs (AMD EPYC)."]}}